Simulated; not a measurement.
{"formula": "CuP10", "space_group": "P-1", "property": "electric field gradients and quadrupole couplings", "method": {"name": "r²SCAN+rVV10", "program": "dft", "known_error": "In our tests on 74 crystals, 83 quadrupole couplings of various elements lay typically 10% from the measured ones, and within 25% four times in five, though small ones can be far off."}, "notes": ["The gradients are for atoms at rest. Vzz is the tensor's principal value of largest size. A coupling is the size of eQVzz/h, for the isotope's tabulated quadrupole moment Q (Stone, IAEA, INDC(NDS)-0833, 2021). A site's number counts its element's sites in the structure's order.", "The remaining notes are on the crystal's structure and ground state.", "The gap in r²SCAN+rVV10 is typically 20 to 30% too narrow, by our tests."], "caution": "Some of these results are doubtful; see the notes after them.", "structure": {"cell": {"a": 7.114, "b": 11.495, "c": 11.83, "alpha": 68.08, "beta": 83.5, "gamma": 84.02}, "sites": [["Cu", "2i", 0.2294, 0.1176, 0.468], ["Cu", "2i", 0.2262, 0.823, 0.7524], ["P", "2i", 0.0542, 0.3203, 0.9201], ["P", "2i", 0.0547, 0.5482, 0.6916], ["P", "2i", 0.0619, 0.8305, 0.462], ["P", "2i", 0.0672, 0.1018, 0.2005], ["P", "2i", 0.1626, 0.8968, 0.2638], ["P", "2i", 0.1672, 0.6307, 0.5004], ["P", "2i", 0.1725, 0.1276, 0.0086], ["P", "2i", 0.1848, 0.355, 0.7338], ["P", "2i", 0.2258, 0.4393, 0.9776], ["P", "2i", 0.2491, 0.2044, 0.259], ["P", "2i", 0.2504, 0.9054, 0.5453], ["P", "2i", 0.239, 0.6117, 0.795], ["P", "2i", 0.4796, 0.4271, 0.2918], ["P", "2i", 0.4892, 0.6497, 0.0567], ["P", "2i", 0.4766, 0.9063, 0.2677], ["P", "2i", 0.4881, 0.1594, 0.5327], ["P", "2i", 0.4794, 0.6381, 0.5127], ["P", "2i", 0.4849, 0.1471, 0.0131], ["P", "2i", 0.4925, 0.8862, 0.7923], ["P", "2i", 0.5002, 0.6278, 0.2487]], "relaxed_in": "r²SCAN+rVV10", "starting_structure": "a calculated one from the Materials Project"}, "values": {"sites": {"Cu1": {"Vzz_1e21_V_per_m2": 2.38, "asymmetry": 0.72, "Vzz_axis": "at 35° to its shortest bond (to P)", "isotope": "63Cu", "quadrupole_coupling_size_MHz": 12.7, "highest_NQR_line_MHz": 6.86}, "Cu2": {"Vzz_1e21_V_per_m2": 0.87, "asymmetry": 0.92, "Vzz_axis": "at 80° to its shortest bond (to P)", "isotope": "63Cu", "quadrupole_coupling_size_MHz": 4.62, "highest_NQR_line_MHz": 2.61}, "P1": {"Vzz_1e21_V_per_m2": -9.66, "asymmetry": 0.25}, "P2": {"Vzz_1e21_V_per_m2": -9.65, "asymmetry": 0.29}, "P3": {"Vzz_1e21_V_per_m2": -8.77, "asymmetry": 0.03}, "P4": {"Vzz_1e21_V_per_m2": -9.08, "asymmetry": 0.12}, "P5": {"Vzz_1e21_V_per_m2": -9.33, "asymmetry": 0.25}, "P6": {"Vzz_1e21_V_per_m2": -9.47, "asymmetry": 0.24}, "P7": {"Vzz_1e21_V_per_m2": -9.45, "asymmetry": 0.25}, "P8": {"Vzz_1e21_V_per_m2": -9.2, "asymmetry": 0.31}, "P9": {"Vzz_1e21_V_per_m2": -10.4, "asymmetry": 0.08}, "P10": {"Vzz_1e21_V_per_m2": -10.1, "asymmetry": 0.83}, "P11": {"Vzz_1e21_V_per_m2": -10.1, "asymmetry": 0.84}, "P12": {"Vzz_1e21_V_per_m2": -8.95, "asymmetry": 0.17}, "P13": {"Vzz_1e21_V_per_m2": -9.25, "asymmetry": 0.3}, "P14": {"Vzz_1e21_V_per_m2": -9.39, "asymmetry": 0.3}, "P15": {"Vzz_1e21_V_per_m2": -9.2, "asymmetry": 0.25}, "P16": {"Vzz_1e21_V_per_m2": -8.88, "asymmetry": 0.02}, "P17": {"Vzz_1e21_V_per_m2": -9.02, "asymmetry": 0.25}, "P18": {"Vzz_1e21_V_per_m2": -9.3, "asymmetry": 0.24}, "P19": {"Vzz_1e21_V_per_m2": -8.93, "asymmetry": 0.13}, "P20": {"Vzz_1e21_V_per_m2": -8.83, "asymmetry": 0.34}}}, "ground_state": {"method": "r²SCAN+rVV10", "program": "dft", "energy_above_hull_meV_per_atom": 0, "magnetic_order": "none"}, "notes_on_the_results": {"notes": ["By Löwdin's projections, Cu1's d orbitals hold 9.71 electrons, and dxy + dx²−y² − (dxz + dyz)/2 − dz² is +0.03, with z along the axis of Vzz; Cu2's d orbitals hold 9.72 electrons, and dxy + dx²−y² − (dxz + dyz)/2 − dz² is 0.00, with z along the axis of Vzz. These counts move charge from anions to cations, so they compare only between sites with like neighbours, and to about 0.03 electron. A positive imbalance makes Vzz more positive, but uneven p orbitals, which aren't counted, often outweigh it.", "Where the asymmetry is near 1, Vzz's sign and axis say little."]}, "run_times": {"this_property": ["r²SCAN+rVV10 single point with electric field gradients (44 atoms, 54 k-points): 34 s on 16 vCPUs (AMD EPYC).", "r²SCAN+rVV10 single point (44 atoms, 54 k-points): 64 s on 16 vCPUs (AMD EPYC).", "Together these used 26 vCPU-minutes."]}}